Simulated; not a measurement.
{"formula": "CoSb2F12", "space_group": "P-1", "property": "magnetic ground state among collinear orders", "method": {"name": "r²SCAN+U+rVV10 (U = 2.3 eV on Co)", "program": "dft", "known_error": "On oxides and halides with a U in our tests, it told rightly whether a magnet has a net moment or is an antiferromagnet in 158 of 184, missed measured ordered moments by 0.3 μB on average, and gave an order to 10 of 11 that really have none. Its competing phases and elements may have used one too. Put on one zero, their energies agreed within 0.13 meV per atom in nine of ten, but about one magnetic run in fifty ended in another state."}, "notes": ["The moments are spins alone, and a site's is that within a sphere whose radius is about 0.4 of its atom's shortest bond.", "The values with spin–orbit coupling rest on a further run, with no atom moved and the spins started along c. All the others leave it out.", "In our tests on five chlorides and bromides, the gap in r²SCAN with a U was up to 1.5 eV too narrow. We have tested no fluoride, whose gap may be several eV too narrow."], "caution": "Some of these results are doubtful; see the notes after them.", "structure": {"cell": {"a": 4.948, "b": 5.365, "c": 8.515, "alpha": 74.48, "beta": 89.87, "gamma": 62.85}, "sites": [["Co", "1a", 0, 0, 0], ["Sb", "2i", 0.2616, 0.5109, 0.7323], ["F", "2i", 0.0354, 0.2583, 0.4499], ["F", "2i", -0.0016, 0.7318, 0.8698], ["F", "2i", 0.0683, 0.2626, 0.7987], ["F", "2i", 0.463, 0.7441, 0.061], ["F", "2i", 0.453, 0.7439, 0.7138], ["F", "2i", 0.4606, 0.7458, 0.3699]], "relaxed_in": "r²SCAN+U+rVV10 (U = 2.3 eV on Co)", "starting_structure": "a guess, made by putting other elements into another crystal's structure, and relaxing or resizing it with learned potentials"}, "values": {"magnetic_order": "antiferromagnetic", "kind_of_order_is_decided_in_this_method": true, "net_moment_μB_per_formula_unit": 0.0, "site_moments_μB": {"Co": [2.66, -2.66]}, "with_spin_orbit": {"sizes_of_spin_moments_μB": {"Co": 2.66}}, "without_it_on_the_same_k_points": {"sizes_of_spin_moments_μB": {"Co": 2.66}}, "list_of_orders": [{"order": "the ground state's order (spins opposed in none of the Co–Co pairs at 4.95 Å, all at 5.37 Å and all at 8.52 Å)", "energy_meV_per_magnetic_atom": -0.8}, {"order": "spins opposed in none of the Co–Co pairs at 4.95 Å, all at 5.37 Å and none at 8.52 Å", "energy_meV_per_magnetic_atom": -0.8}, {"order": "spins opposed in all of the Co–Co pairs at 4.95 Å, all at 5.37 Å and all at 8.52 Å", "energy_meV_per_magnetic_atom": -0.5}, {"order": "spins opposed in all of the Co–Co pairs at 4.95 Å, all at 5.37 Å and none at 8.52 Å", "energy_meV_per_magnetic_atom": -0.5}, {"order": "parallel spins", "energy_meV_per_magnetic_atom": 0}]}, "ground_state": {"method": "r²SCAN+U+rVV10", "program": "dft", "energy_above_hull_meV_per_atom": 0}, "notes_on_the_results": {"notes": ["By their coarse meshes of k-points, the list's energies can be several meV off.", "The lowest orders that were compared lie within 1 meV per magnetic atom of each other, so in this method the crystal would order only below about 10 K, if at all, unless other pairs of spins couple more strongly.", "Spins are parallel out to 4.95 Å, and opposed in all of the Co–Co pairs at 5.37 Å and in all at 5.39 Å. The spins form alternating (011) layers, 4.6 Å apart.", "This is the lowest state found from nine collinear starts. The list's distances and energies, per Co, are from rougher runs with fewer k-points, on the structure relaxed from parallel spins. With the full k-points, and relaxed only where that promised a gain, this state lies 0.8 meV per Co below parallel spins. Relaxing this order promised next to no gain, so its structure is the one to which the parallel start relaxed. The list leaves out further states, from −0.5 up.", "The electrons with a U may settle in several states, and this is the lowest that a search found in this cell."]}}